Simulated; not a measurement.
{"formula": "AgCO3", "space_group": "C2/c", "property": "phonon spectrum", "method": {"name": "harmonic phonons by finite displacements in r²SCAN", "program": "The DFT code for the forces and phonopy 4.13 for the interpolation, with our own scripts for the force constants and sums", "known_error": "In our tests of r²SCAN on magnetic insulators, mostly with a U, the highest optical frequency at Γ, without any longitudinal shift, was typically 1% from the measured one and at worst 35% (17 crystals), and the entropy, which lacks the spins' part, up to 22% too low (4)."}, "notes": ["The force constants are from frozen waves at 6 distinct wavevectors, on a superlattice that is at least 9 Å across.", "The LO–TO splitting is from Born charges and ε∞ found by perturbation theory with PBEsol+U, on the crystal as relaxed in PBEsol+U, with a U of 5 eV on Ag, so the longitudinal modes and the highest frequency are less sure than the rest.", "The sums over the modes are given whether or not the crystal survives to each temperature, and leave out anharmonicity, thermal expansion and the spins' part.", "An instability between the calculated wavevectors could be missed, as could a weak one to a uniform strain.", "The Debye temperature is that of a Debye spectrum with the same mean frequency, and can lie far from the usual one, which rests on the sound waves.", "The dispersion's lines are in the reciprocal axes of the conventional cell, and run from Γ up to the wave that doubles the primitive cell. A point with * is interpolated, which is least sure for the lowest branches, and can make a real mode imaginary. At ζ = 0 the longitudinal modes have their shift for that direction. On a superlattice under 10 Å across, a low mode with * can be off by half or more, as one was in our test of HfVGe. Here the interpolation may well make the lowest modes too soft.", "Wavevectors q are in the reciprocal axes of the conventional cell.", "The remaining notes are on the crystal's structure and ground state.", "r²SCAN can choose the wrong magnetic order, or give one to a crystal that really has none."], "caution": "Some of these results are doubtful; see the notes after them.", "values": {"has_imaginary_modes": false, "highest_frequency_cm-1": 1461, "optical_frequencies_at_gamma_cm-1": [96, 107, 118, 136, 140, 156, 182, 186, 195, 221, 250, 272, 319, 336, 370, 679, 682, 694, 710, 818, 819, 1066, 1074, 1305, 1313, 1398, 1444], "frequencies_at_zone_boundary_cm-1": {"q = (1, 0, 0)": [51, 51, 71, 78, 100, 138, 149, 159, 185, 186, 187, 192, 212, 267, 276, 298, 347, 371, 677, 684, 692, 706, 815, 823, 1064, 1073, 1297, 1325, 1408, 1461], "q = (0, 0, 1/2)": [59, 59, 83, 83, 110, 110, 125, 125, 178, 178, 198, 198, 222, 222, 305, 305, 360, 360, 688, 688, 695, 695, 819, 819, 1070, 1070, 1309, 1309, 1428, 1428], "q = (1/2, 1/2, 0)": [67, 77, 104, 105, 117, 119, 132, 136, 155, 165, 213, 215, 227, 255, 300, 303, 336, 348, 677, 678, 699, 699, 819, 820, 1066, 1066, 1321, 1332, 1429, 1429], "q = (1/2, 1/2, 1/2)": [72, 82, 85, 93, 116, 129, 130, 147, 147, 174, 211, 220, 235, 253, 268, 291, 342, 374, 669, 685, 693, 705, 819, 820, 1064, 1068, 1308, 1363, 1420, 1433], "q = (1, 0, 1/2)": [72, 72, 85, 85, 110, 110, 132, 132, 167, 167, 208, 208, 232, 232, 316, 316, 347, 347, 687, 687, 693, 693, 819, 819, 1068, 1068, 1312, 1312, 1449, 1449]}, "dispersion_cm-1": {"(ζ, 0, 0)": {"ζ = 0": [0, 0, 0, 96, 107, 119, 136, 141, 165, 182, 186, 195, 221, 254, 272, 319, 336, 379, 679, 682, 694, 710, 818, 819, 1066, 1074, 1305, 1313, 1429, 1444], "ζ = 1/2*": [43, 70, 87, 100, 104, 105, 109, 143, 168, 172, 198, 211, 224, 234, 308, 309, 352, 352, 685, 688, 694, 696, 817, 821, 1069, 1069, 1300, 1318, 1430, 1446], "ζ = 1": [51, 51, 71, 78, 100, 138, 149, 159, 185, 186, 187, 192, 212, 267, 276, 298, 347, 371, 677, 684, 692, 706, 815, 823, 1064, 1073, 1297, 1325, 1408, 1461]}, "(0, ζ, 0)": {"ζ = 0": [0, 0, 0, 96, 107, 118, 139, 140, 156, 182, 186, 198, 221, 250, 272, 319, 347, 370, 679, 682, 695, 710, 818, 819, 1066, 1076, 1313, 1365, 1398, 1444], "ζ = 1/2*": [47, 86, 87, 90, 119, 124, 135, 148, 155, 173, 201, 226, 234, 252, 278, 285, 341, 372, 672, 686, 689, 707, 819, 820, 1062, 1072, 1304, 1366, 1421, 1426], "ζ = 1": [51, 51, 71, 78, 100, 138, 149, 159, 185, 186, 187, 192, 212, 267, 276, 298, 347, 371, 677, 684, 692, 706, 815, 823, 1064, 1073, 1297, 1325, 1408, 1461]}, "(0, 0, ζ)": {"ζ = 0": [0, 0, 0, 96, 107, 125, 136, 143, 166, 182, 186, 195, 221, 251, 272, 319, 336, 380, 679, 682, 694, 710, 819, 819, 1066, 1074, 1305, 1313, 1412, 1444], "ζ = 1/4*": [31, 41, 63, 83, 114, 121, 127, 137, 171, 174, 191, 204, 216, 240, 284, 318, 341, 375, 684, 684, 693, 706, 819, 819, 1067, 1073, 1306, 1312, 1417, 1439], "ζ = 1/2": [59, 59, 83, 83, 110, 110, 125, 125, 178, 178, 198, 198, 222, 222, 305, 305, 360, 360, 688, 688, 695, 695, 819, 819, 1070, 1070, 1309, 1309, 1428, 1428]}}, "density_of_states": {"bin_width_cm-1": 100, "percent_of_modes": [13, 21, 16, 10, 0, 0, 11, 3, 7, 0, 7, 0, 0, 6, 7]}, "mean_frequency_cm-1": 512, "mean_frequency_by_element_cm-1": {"Ag": 134, "C": 952, "O": 492}, "debye_temperature_of_the_mean_frequency_K": 982, "widest_gap_cm-1": 289, "branch_groups": [{"branches": 18, "range_cm-1": [0, 380], "kinetic_energy_percent": {"O": 60, "Ag": 33}}, {"branches": 4, "range_cm-1": [669, 711], "kinetic_energy_percent": {"O": 92}}, {"branches": 2, "range_cm-1": [815, 823], "kinetic_energy_percent": {"C": 76, "O": 24}}, {"branches": 2, "range_cm-1": [1061, 1077], "kinetic_energy_percent": {"O": 98}}, {"branches": 2, "range_cm-1": [1297, 1367], "kinetic_energy_percent": {"C": 72, "O": 28}}, {"branches": 2, "range_cm-1": [1398, 1461], "kinetic_energy_percent": {"C": 71, "O": 29}}], "zero_point_energy_meV_per_atom": 95.2, "vibrational_free_energy_meV_per_atom": {"50 K": 95, "100 K": 93, "200 K": 82, "298 K": 64, "600 K": -22, "1000 K": -185}, "vibrational_entropy_J_per_K_mol_atoms": {"50 K": 2.2, "100 K": 6.6, "200 K": 14.4, "298 K": 20.3, "600 K": 33.4, "1000 K": 44.7}, "isochoric_heat_capacity_J_per_K_mol_atoms": {"50 K": 4.1, "100 K": 8.8, "200 K": 13.5, "298 K": 16.2, "600 K": 21.0, "1000 K": 23.2}, "isochoric_specific_heat_at_298_K_J_per_g_K": 0.483, "mean_on_site_force_constant_N_per_m": {"Ag": 162, "C": 794, "O": 367}, "rms_displacement_along_one_axis_at_298_K_Å": null, "rms_displacement_along_one_axis_at_0_K_Å": null, "rms_displacement_by_axis_at_298_K_Å": null}, "structure": {"cell": {"a": 8.987, "b": 4.772, "c": 6.588, "beta": 124.26}, "sites": [["Ag", "4c", 0.25, 0.25, 0], ["C", "4e", 0, 0.2414, 0.25], ["O", "4e", 0, 0.5147, 0.25], ["O", "8f", 0.133, 0.1161, 0.2703]], "relaxed_in": "r²SCAN", "starting_structure": "a calculated one from the Materials Project"}, "ground_state": {"method": "r²SCAN", "program": "dft", "energy_above_hull_meV_per_atom": 7, "magnetic_order": "antiferromagnetic", "kind_of_order_is_decided_in_this_method": false}, "notes_on_the_results": {"notes": ["No mode is imaginary at the wavevectors that were calculated. Between them the interpolation dips to 23i cm⁻¹ in a few modes, which is probably its own error. Calculated directly at q = (1/4, 0, −1/4), where it gave 5i, the lowest mode is 19 cm⁻¹.", "The optical frequencies at Γ are without the shift of the longitudinal modes, which takes none above the highest.", "The zone's boundary is listed only where a wave doubles the cell. The softest mode there has 67% of its kinetic energy on Ag and 26% on O, and moves the atoms mostly along b.", "The displacements are unsettled and may be far off, and the sums at 50 to 200 K are less sure than the rest, since they rest on the longest waves, which the interpolation makes too soft.", "The forces are those of its calculated antiferromagnetic order at 0 K.", "The remaining notes are on the crystal's structure and ground state.", "The crystal's relaxation began in space group R-3c with 10 atoms in the primitive cell, and didn't keep that symmetry.", "The magnetic order is undecided, since the states that were compared may fill their orbitals differently.", "Without a U, the gap in r²SCAN of a compound with moments on an open d shell can be several times too narrow."]}, "run_times": {"this_property": ["r²SCAN single point, 90 runs (spin-polarised): from 20 s (20 atoms, 240 k-points) to 4.3 min (80 atoms, 60 k-points) on 16 vCPUs (AMD EPYC), summing to 1.8 h.", "PBEsol+U single point, 4 runs (20 atoms, spin-polarised): from 6 s (24 k-points, light settings) to 14 s (40 k-points) on 4 vCPUs (AMD EPYC), summing to 36 s.", "PBEsol+U single point (20 atoms, 192 k-points, spin-polarised): 12 s on 16 vCPUs (AMD EPYC).", "PBEsol+U search for the lowest filling of the orbitals, 2 runs (20 atoms, 12 k-points, spin-polarised, light settings): 12 to 17 s each on 4 vCPUs (AMD EPYC).", "PBEsol+U relaxation, 2 runs (20 atoms, spin-polarised): 15 s (150 k-points, 2 steps) and 22 s (80 k-points, 10 steps) on 16 vCPUs (AMD EPYC).", "PBEsol+U single point with band energies, 2 runs (20 atoms, 150 k-points, spin-polarised): 19 s (bands at 58 k-points) and 22 s (bands at 166 k-points) on 16 vCPUs (AMD EPYC).", "PBEsol+U DFPT permittivity and Born charges with their ground state (20 atoms, 150 k-points, further k-points of its own for the field's response, spin-polarised): 80 s on 16 vCPUs (AMD EPYC).", "phonopy, phonon spectrum and thermal properties from given force constants (10 atoms): 6 s on 4 vCPUs (AMD EPYC).", "phonopy, phonon density of states from given force constants (10 atoms): 4 s on 4 vCPUs (AMD EPYC).", "phonopy, phonon dispersion from given force constants (10 atoms): 2 s on 4 vCPUs (AMD EPYC).", "Together these used 30 vCPU-hours."]}}